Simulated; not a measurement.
{"formula": "C2H8NO3P", "space_group": "P2_12_12_1", "property": "electric field gradients and quadrupole couplings", "method": {"name": "r²SCAN+rVV10", "program": "dft", "known_error": "In our tests on 74 crystals, 83 quadrupole couplings of various elements lay typically 10% from the measured ones, and within 25% four times in five, though small ones can be far off."}, "notes": ["The gradients are for atoms at rest. Vzz is the tensor's principal value of largest size. A coupling is the size of eQVzz/h, for the isotope's tabulated quadrupole moment Q (Stone, IAEA, INDC(NDS)-0833, 2021). A site's number counts its element's sites in the structure's order.", "Our tests had no ²H, and no ¹⁴N in a molecule. Where water or a CH₃, NH₃ or NH₄ group turns, a measured coupling is an average, and can be far smaller.", "The remaining notes are on the crystal's structure and ground state.", "In a crystal of molecules, the gap in r²SCAN+rVV10 was typically 35 to 45% narrower than by G₀W₀ in our tests."], "caution": "Some of these results are doubtful; see the notes after them.", "structure": {"cell": {"a": 4.787, "b": 10.084, "c": 10.487}, "sites": [["C", "4a", 0.1228, 0.1979, 0.3503], ["C", "4a", 0.2382, 0.2147, 0.2164], ["H", "4a", 0.0314, 0.5106, 0.8664], ["H", "4a", 0.0265, 0.8477, 0.3875], ["H", "4a", 0.0334, 0.7883, 0.7184], ["H", "4a", 0.1047, 0.705, 0.1491], ["H", "4a", 0.1578, 0.4188, 0.2312], ["H", "4a", 0.1836, 0.1012, 0.3877], ["H", "4a", 0.206, 0.2737, 0.4142], ["H", "4a", 0.177, 0.6292, 0.5969], ["P", "4a", 0.1273, 0.0814, 0.1086], ["O", "4a", 0.1617, 0.1287, 0.9732], ["O", "4a", 0.1624, 0.5371, 0.3545], ["O", "4a", 0.1696, 0.0368, 0.6434], ["N", "4a", 0.1642, 0.3466, 0.1603]], "relaxed_in": "r²SCAN+rVV10", "starting_structure": "a measured one from the Crystallography Open Database"}, "values": {"sites": {"C1": {"Vzz_1e21_V_per_m2": 1.16, "asymmetry": 0.16}, "C2": {"Vzz_1e21_V_per_m2": 3.64, "asymmetry": 0.17}, "H1": {"Vzz_1e21_V_per_m2": 2.63, "asymmetry": 0.13, "isotope": "2H", "quadrupole_coupling_size_MHz": 0.181, "highest_NQR_line_MHz": 0.142}, "H2": {"Vzz_1e21_V_per_m2": 2.39, "asymmetry": 0.06, "isotope": "2H", "quadrupole_coupling_size_MHz": 0.165, "highest_NQR_line_MHz": 0.126}, "H3": {"Vzz_1e21_V_per_m2": 2.62, "asymmetry": 0.07, "isotope": "2H", "quadrupole_coupling_size_MHz": 0.181, "highest_NQR_line_MHz": 0.139}, "H4": {"Vzz_1e21_V_per_m2": 2.8, "asymmetry": 0.05, "isotope": "2H", "quadrupole_coupling_size_MHz": 0.194, "highest_NQR_line_MHz": 0.148}, "H5": {"Vzz_1e21_V_per_m2": 2.44, "asymmetry": 0.04, "isotope": "2H", "quadrupole_coupling_size_MHz": 0.169, "highest_NQR_line_MHz": 0.128}, "H6": {"Vzz_1e21_V_per_m2": 2.74, "asymmetry": 0.02, "isotope": "2H", "quadrupole_coupling_size_MHz": 0.189, "highest_NQR_line_MHz": 0.143}, "H7": {"Vzz_1e21_V_per_m2": 2.79, "asymmetry": 0.04, "isotope": "2H", "quadrupole_coupling_size_MHz": 0.193, "highest_NQR_line_MHz": 0.146}, "H8": {"Vzz_1e21_V_per_m2": 2.53, "asymmetry": 0.04, "isotope": "2H", "quadrupole_coupling_size_MHz": 0.175, "highest_NQR_line_MHz": 0.133}, "P": {"Vzz_1e21_V_per_m2": 3.33, "asymmetry": 0.36}, "O1": {"Vzz_1e21_V_per_m2": 7.09, "asymmetry": 0.27, "isotope": "17O", "quadrupole_coupling_size_MHz": 4.39, "highest_NQR_line_MHz": 1.3}, "O2": {"Vzz_1e21_V_per_m2": 8.36, "asymmetry": 0.07, "isotope": "17O", "quadrupole_coupling_size_MHz": 5.17, "highest_NQR_line_MHz": 1.55}, "O3": {"Vzz_1e21_V_per_m2": 10.7, "asymmetry": 0.85, "isotope": "17O", "quadrupole_coupling_size_MHz": 6.61, "highest_NQR_line_MHz": 1.79}, "N": {"Vzz_1e21_V_per_m2": 2.9, "asymmetry": 0.05, "Vzz_axis": "towards a neighbouring C", "isotope": "14N", "quadrupole_coupling_size_MHz": 1.43, "highest_NQR_line_MHz": 1.09}}}, "ground_state": {"method": "r²SCAN+rVV10", "program": "dft", "energy_above_hull_meV_per_atom": 70, "magnetic_order": "none"}, "notes_on_the_results": {"notes": ["Among the atoms of N, Vzz lies along 4 different directions.", "By Löwdin's projections, N's p orbital along the axis of Vzz holds 1.26 electrons, and the two across it 1.42 each on average. These counts move charge from anions to cations, so they compare only between sites with like neighbours, and to about 0.03 electron. In our tests an imbalance of under 0.2 electron followed the gradient poorly.", "Where the asymmetry is near 1, Vzz's sign and axis say little."]}, "run_times": {"this_property": ["r²SCAN+rVV10 single point with electric field gradients (60 atoms, 84 k-points): 23 s on 16 vCPUs (AMD EPYC).", "r²SCAN+rVV10 single point (60 atoms, 84 k-points): 19 s on 16 vCPUs (AMD EPYC).", "Together these used 11 vCPU-minutes."]}}